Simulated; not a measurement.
{"material": "I4/mmm Pt₂Si(101) on Pm-3m NdZn(110)", "family": "joints between two conductors", "design": {"substrate": "NdZn", "film": "Pt2Si", "fit": 1}, "method": "One abrupt interface between two stoichiometric slabs in vacuum, at 0 K, with the film strained to the substrate. Indices are on the axes of each space group's standard setting. Each crystal was relaxed beforehand in r²SCAN+rVV10 in VASP. The learned potential PET-MAD ranked its faces and endings, and with D3 chose the arrangement, and but for magnetic metals and some other magnets set the film's thinning and inner displacements and each slab's far face, which DFT holds as they are. r²SCAN+rVV10 in our DFT code (PAW, 480 eV, dipole correction) relaxed up to 6 Å on each side of the interface, and the same atoms of each slab alone, for up to three pairs of endings. The values are those of the pair with the highest work of separation less the cost of its two cuts, which is the potential's less what the bare slabs gain in DFT.", "check_against_measurements": {"summary": "The works were compared with published values for 30 pairs. The 6 pairs of solid elements, whose values rest on estimated surface energies, were 0.27 J/m² off (root mean square), but the 24 of a metal on a carbide, nitride or boride, mostly measured as liquid drops and then raised by 28% (the median by which the solid metals' calculated surface energies exceed their liquids' measured surface tensions), were 1.3 J/m² too high on average, and their differences hardly beat predicting none (1.15 against 1.26 J/m²). The work functions of 41 faces, nearly all of elements, were 0.31 eV off, and 0.11 eV too low on average. Works between other compounds, and the distance, are unchecked. About a fifth of the library was added after this comparison: most of its magnets, ordered alloys and semimetals, every crystal of over 24 atoms, and those with Pr, Nd or a noble gas.", "properties": {"work of separation": {"bar": "missed, with an error in a change of 1.18 J/m², against a bar of 0.45 and 1.44 for predicting no change", "least_change_taken_as_resolved": "1.45 J/m²"}, "contact potential": {"bar": "missed, with an error in a change of 0.41 eV, against a bar of 0.30 and 0.82 for predicting no change", "least_change_taken_as_resolved": "0.45 eV"}}}, "warnings": ["The 4f electrons of Nd are held in the core, as for a trivalent atom, by pslibrary's PAW files with an added f projector that was set by agreement with VASP.", "Nothing tests how far the two crystals would react in time, or whether this interface could be grown. Other faces, endings or oxygen contents can give very different values."], "substrate": {"formula": "NdZn", "space_group": "Pm-3m", "lattice_lengths_A": [3.652, 3.652, 3.652], "face": "(110)", "cells_in_the_ending": 1, "outer_planes_before_relaxing": "NdZn, NdZn at 2.6 Å", "on_the_relaxed_bare_face": "each element's outermost atom lies at a depth of 0.0 Å for Nd and 0.1 Å for Zn", "bare_work_function_eV": 3.41}, "film": {"formula": "Pt2Si", "space_group": "I4/mmm", "lattice_lengths_A": [3.938, 3.938, 5.954], "face": "(101)", "cells_in_the_ending": 1, "outer_planes_before_relaxing": "Pt, Si at 0.8 Å, Pt at 1.6 Å", "on_the_relaxed_bare_face": "each element's outermost atom lies at a depth of 0.0 Å for Pt and 0.3 Å for Si", "note": "The lattice lengths are the unstrained crystal's, and the bare levels the strained film's.", "bare_work_function_eV": 5.29}, "fit": "5 cells of Pt₂Si(101) on 4 of NdZn(110), with [10-1] along [001], in 75.4 Å² and 100 atoms; the film is strained by +4.9% and +2.3% in the plane and −3.6% along its normal", "values": {"work_of_separation_J_per_m2": 3.09, "shortest_distance_across_A": 2.54, "contact_potential_eV": 1.88}, "standard_errors": {}, "definitions": {"work_of_separation_J_per_m2": "The energy to part the interface into two relaxed slabs, with the film still strained.", "shortest_distance_across_A": "The shortest distance between an atom of the substrate and one of the film.", "contact_potential_eV": "The film's work function less the substrate's, on the bare faces that join."}, "search": ["the learned potential PET-MAD, with D3's dispersion, relaxed 32 placings, and has a work of separation of 3.16 J/m² for this one", "NdZn ends, before relaxing and in one cell of its face, in NdZn, NdZn at 2.6 Å", "Pt₂Si ends, before relaxing and in one cell of its face, in Pt, Si at 0.8 Å, Pt at 1.6 Å", "the potential has no spin, and was given La in place of Nd"], "other_endings": [], "bonding": "shortest distance across 2.54 Å (Pt–Zn, the film's atom first); contacts within 1.17 times their covalent radii and 0.7 Å of both atoms' shortest: Pt–Zn 5.3 per nm² at 2.54–2.62 Å, Pt–Nd 14.6 per nm² at 2.83–3.43 Å, Si–Nd 10.6 per nm² at 3.08–3.60 Å", "structure": {"cell_A": [[-7.304, 0.0, 0.0], [-3.652, -10.329, 0.0], [0.0, 0.0, 38.4]], "symbols": "Nd Zn Nd Zn Nd Zn Nd Zn Nd Zn Nd Zn Nd Zn Nd Zn Nd Zn Nd Zn Nd Zn Nd Zn Nd Zn Nd Zn Nd Zn Nd Zn Nd Zn Nd Zn Nd Zn Nd Zn Pt Si Pt Pt Si Pt Pt Si Pt Pt Si Pt Pt Si Pt Pt Si Pt Pt Si Pt Pt Si Pt Pt Si Pt Pt Si Pt Pt Si Pt Pt Si Pt Pt Si Pt Pt Si Pt Pt Si Pt Pt Si Pt Pt Si Pt Pt Si Pt Pt Si Pt Pt Si Pt", "substrate_atoms": 40, "positions_from_the_learned_potential_A": [[-7.3, -5.18, 7.46], [-5.47, -2.6, 7.74], [-7.31, -2.58, 10.3], [-5.47, -5.16, 10.0], [-7.3, -5.16, 12.88], [-5.48, -2.58, 12.88], [-7.35, -2.5, 15.49], [-5.51, -5.32, 15.86], [-7.12, -4.53, 18.58], [-4.68, -2.49, 18.59], [-3.65, -5.18, 7.46], [-1.82, -2.6, 7.74], [-3.65, -2.58, 10.3], [-9.12, -5.16, 10.0], [-3.65, -5.16, 12.88], [-1.83, -2.58, 12.88], [-3.9, -2.72, 15.55], [-1.89, -4.99, 15.85], [-3.46, -5.79, 18.58], [-2.12, -2.79, 17.94], [-3.65, -0.02, 7.46], [-5.47, -7.76, 7.74], [-7.31, -7.75, 10.3], [-5.47, -10.32, 10.0], [-3.65, 0.0, 12.88], [-5.48, -7.75, 12.88], [-7.55, -7.57, 15.55], [-5.53, -10.31, 15.34], [-6.65, -10.32, 18.07], [-5.76, -7.52, 17.93], [-7.3, -0.02, 7.46], [-9.13, -7.76, 7.74], [-3.65, -7.75, 10.3], [-9.12, -10.32, 10.0], [0.0, 0.0, 12.88], [-9.13, -7.75, 12.88], [-3.69, -7.82, 15.49], [-9.01, -10.32, 15.56], [-10.63, -10.33, 18.45], [-8.31, -7.82, 18.61], [-3.83, -10.32, 30.94], [-9.9, -8.25, 30.62], [-5.06, -8.26, 29.7], [-9.92, -8.25, 28.13], [-5.03, -8.25, 27.34], [-3.79, -10.32, 26.6], [-4.87, -8.25, 24.96], [-10.92, -10.31, 24.22], [-9.67, -8.27, 23.4], [-10.9, -10.32, 21.83], [-6.07, -2.03, 20.9], [-4.79, -8.28, 20.24], [-7.48, -8.26, 30.94], [-6.25, -6.19, 30.62], [-8.71, -6.19, 29.7], [-6.27, -6.19, 28.13], [-8.68, -6.19, 27.34], [-7.44, -8.25, 26.6], [-8.52, -6.19, 24.96], [-7.29, -8.25, 24.21], [-6.07, -6.18, 23.43], [-7.17, -8.3, 21.86], [-5.94, -10.32, 21.06], [-8.45, -6.19, 20.65], [-3.83, -6.19, 30.94], [-2.6, -4.12, 30.62], [-5.06, -4.12, 29.7], [-2.62, -4.12, 28.13], [-5.03, -4.12, 27.34], [-3.79, -6.19, 26.6], [-4.87, -4.12, 24.96], [-3.64, -6.2, 24.24], [-2.42, -4.13, 23.43], [-3.64, -6.28, 21.89], [-9.73, -8.27, 20.9], [-4.79, -4.12, 20.64], [-7.48, -4.12, 30.94], [-6.25, -2.06, 30.62], [-1.41, -2.06, 29.7], [-6.27, -2.06, 28.13], [-1.38, -2.05, 27.34], [-7.44, -4.12, 26.6], [-1.22, -2.06, 24.96], [-7.29, -4.1, 24.23], [-6.02, -2.03, 23.4], [-7.28, -4.04, 21.89], [-5.98, -6.25, 20.98], [-1.14, -2.03, 20.25], [-3.83, -2.06, 30.94], [-6.25, -10.32, 30.62], [-8.71, -10.32, 29.7], [-6.27, -10.32, 28.13], [-8.68, -10.32, 27.34], [-3.79, -2.06, 26.6], [-8.52, -10.32, 24.96], [-3.64, -2.06, 24.21], [-6.03, -10.32, 23.48], [-3.52, -2.01, 21.85], [-2.33, -4.05, 20.97], [-8.41, -10.32, 20.4]], "relaxed_positions_A": [[-7.3, -5.18, 7.46], [-5.47, -2.6, 7.74], [-7.31, -2.58, 10.3], [-5.47, -5.16, 10.0], [-7.3, -5.16, 12.88], [-5.48, -2.58, 12.88], [-7.23, -2.57, 15.47], [-5.46, -5.23, 15.74], [-7.28, -4.65, 18.34], [-4.88, -2.75, 18.16], [-3.65, -5.18, 7.46], [-1.82, -2.6, 7.74], [-3.65, -2.58, 10.3], [-9.12, -5.16, 10.0], [-3.65, -5.16, 12.88], [-1.83, -2.58, 12.88], [-3.7, -2.67, 15.45], [-1.83, -5.09, 15.76], [-3.63, -5.72, 18.35], [-2.14, -2.66, 17.86], [-3.65, -0.02, 7.46], [-5.47, -7.76, 7.74], [-7.31, -7.75, 10.3], [-5.47, -10.32, 10.0], [-3.65, 0.0, 12.88], [-5.48, -7.75, 12.88], [-7.36, -7.65, 15.46], [-5.34, -10.33, 15.53], [-7.17, -10.36, 17.98], [-5.79, -7.72, 17.85], [-7.3, -0.02, 7.46], [-9.13, -7.76, 7.74], [-3.65, -7.75, 10.3], [-9.12, -10.32, 10.0], [0.0, 0.0, 12.88], [-9.13, -7.75, 12.88], [-3.6, -7.75, 15.45], [-9.17, -10.32, 15.45], [-10.91, -10.33, 18.35], [-8.53, -7.64, 18.21], [-3.93, -10.35, 30.78], [-10.01, -8.28, 30.46], [-5.16, -8.28, 29.54], [-10.02, -8.28, 27.97], [-5.13, -8.28, 27.18], [-3.89, -10.34, 26.44], [-4.97, -8.28, 24.8], [-11.04, -10.35, 24.07], [-9.83, -8.29, 23.23], [-11.1, -10.33, 21.72], [-6.22, -2.06, 20.74], [-4.96, -8.27, 20.19], [-7.58, -8.28, 30.78], [-6.35, -6.21, 30.46], [-8.81, -6.21, 29.54], [-6.37, -6.21, 27.97], [-8.78, -6.21, 27.18], [-7.55, -8.28, 26.44], [-8.63, -6.21, 24.8], [-7.41, -8.27, 24.06], [-6.2, -6.2, 23.28], [-7.36, -8.27, 21.71], [-6.13, -10.33, 20.88], [-8.63, -6.2, 20.39], [-3.93, -6.21, 30.78], [-2.7, -4.15, 30.46], [-5.16, -4.15, 29.54], [-2.72, -4.15, 27.97], [-5.13, -4.14, 27.18], [-3.89, -6.21, 26.44], [-4.97, -4.15, 24.8], [-3.74, -6.23, 24.07], [-2.55, -4.16, 23.27], [-3.78, -6.24, 21.73], [-9.88, -8.26, 20.74], [-4.98, -4.14, 20.38], [-7.58, -4.15, 30.78], [-6.35, -2.08, 30.46], [-1.51, -2.08, 29.54], [-6.37, -2.08, 27.97], [-1.48, -2.08, 27.18], [-7.55, -4.15, 26.44], [-1.32, -2.08, 24.8], [-7.4, -4.13, 24.07], [-6.17, -2.07, 23.23], [-7.43, -4.1, 21.72], [-6.17, -6.23, 20.84], [-1.3, -2.06, 20.18], [-3.93, -2.08, 30.78], [-6.35, -10.34, 30.46], [-8.81, -10.35, 29.54], [-6.37, -10.34, 27.97], [-8.78, -10.34, 27.18], [-3.89, -2.08, 26.44], [-8.63, -10.34, 24.8], [-3.76, -2.08, 24.05], [-6.19, -10.34, 23.3], [-3.71, -2.06, 21.71], [-2.52, -4.1, 20.83], [-8.62, -10.32, 20.41]], "largest_force_eV_per_A": 0.046}, "run_times": ["structure search with the learned potential PET-MAD and D3 (100 atoms): 142 s on 16 vCPUs (AMD EPYC).", "r²SCAN+rVV10 relaxation of a slab in our DFT code, 2 runs (60 to 100 atoms): 51 to 531 s each on 16 vCPUs (AMD EPYC, Intel Xeon).", "r²SCAN+rVV10 single point of a slab in our DFT code, 3 runs (40 to 100 atoms): 58 to 278 s each on 16 vCPUs (AMD EPYC, Intel Xeon).", "r²SCAN+rVV10 relaxation of a slab in our DFT code (40 atoms): 104 s on 16 vCPUs (AMD EPYC)."]}